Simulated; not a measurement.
{"formula": "Y8Si5As", "space_group": "I-4", "property": "relaxed structure and formation energy", "method": {"name": "r²SCAN", "program": "dft", "known_error": "On alloys and other crystals with few anions or none in our tests, it missed measured formation enthalpies by 0.05 eV per atom and volumes by 1.5% on average. Its competing phases and elements may have used any of our builds. Put on one zero, their energies agreed within 0.13 meV per atom in nine of ten, but about one magnetic run in fifty ended in another state."}, "notes": ["A learned potential took the relaxation's first steps, and DFT finished it. No distortion of lower symmetry was looked for, except any that an order of spins or orbitals brings, so the crystal may be unstable against one.", "The hull is built from a list of measured and predicted phases of these elements, in the same method. Most of those were relaxed by a learned potential and then loosely by DFT, which in a few left the potential's cell as it was.", "In our tests the cohesive energies of 22 transition metals missed by 0.4 eV per atom on average, and a compound carries its elements' errors in proportion.", "The states at the Fermi level are averaged over about 0.1 eV.", "A label such as Y1 counts that element's sites, in the structure's order.", "Our list of phases has no other structure of this formula, so none was compared."], "structure": {"cell": {"a": 8.775, "c": 8.782}, "sites": [["Y", "8g", 0.0664, 0.1828, 0.3089], ["Y", "8g", 0.0669, 0.3151, 0.9387], ["Si", "2a", 0, 0, 0], ["Si", "8g", 0.1256, 0.2497, 0.624], ["As", "2c", 0, 0.5, 0.25]], "relaxed_in": "r²SCAN", "before_relaxation": {"source": "a guess, made by putting other elements into a known structure and scaling its cell", "space_group": "I-4", "cell": {"a": 8.784, "c": 8.793}, "sites": [["Y", "8g", 0.0662, 0.1841, 0.3087], ["Y", "8g", 0.067, 0.3155, 0.9396], ["Si", "2a", 0, 0, 0], ["Si", "8g", 0.1254, 0.2498, 0.6242], ["As", "2c", 0, 0.5, 0.25]]}}, "values": {"formation_energy_eV_per_atom": -0.937, "energy_above_hull_meV_per_atom": 27, "cohesive_energy_eV_per_atom": 5.16, "band_gap_eV": 0.0, "states_at_fermi_level_per_eV_per_atom": 0.76, "unenhanced_sommerfeld_coefficient_mJ_per_K2_per_mol_of_atoms": 1.8, "density_g_per_cm3": 4.55, "volume_Å3_per_atom": 24.15, "magnetic_order": "none", "dimensions_of_bonding": 3, "is_polar": false, "nearest_neighbours_Å": {"Y–Si": 2.87, "Y–As": 2.89}, "neighbours": {"Y1": "5 Si (2 at 2.88, 2 at 3.20 and 1 at 3.21 Å), 1 As at 2.89 Å and 3 Y (2 at 3.41 and 1 at 3.45 Å)", "Y2": "5 Si at 2.87 to 3.21 Å, 1 As at 3.23 Å and 3 Y (1 at 3.41 and 2 at 3.45 Å)", "Si1": "8 Y (4 at 2.88 and 4 at 3.20 Å)", "Si2": "8 Y at 2.87 to 3.21 Å", "As": "8 Y (4 at 2.89 and 4 at 3.23 Å)"}, "lowest_mixture_of_other_formulas": [{"formula": "Y5Si3", "space_group": "P6_3/mcm", "share_of_atoms": 0.571, "formation_energy_eV_per_atom": -0.784, "structure_is_from": "the Materials Project"}, {"formula": "YSi", "space_group": "Cmcm", "share_of_atoms": 0.286, "formation_energy_eV_per_atom": -0.9, "structure_is_from": "the Materials Project"}, {"formula": "YAs", "space_group": "Fm-3m", "share_of_atoms": 0.143, "formation_energy_eV_per_atom": -1.816, "structure_is_from": "the Materials Project"}], "energy_above_that_mixture_meV_per_atom": 27}, "notes_on_the_results": {"notes": ["The formation energy is relative to hcp Y (ferromagnetic in r²SCAN, unlike the real metal; the moments lower that metal by about 40 meV per Y atom), diamond Si and black As (not its usual form).", "No lower state came from starting with parallel or opposed spins. The relaxation ended with a net 0.25 μB in its cell of 14 atoms, which counts as only a trace, so the final run had no spin."]}, "run_times": {"relaxation_and_ground_state": ["The learned potential PET-MAD, first guess at the structure, which DFT may not use (14 atoms): 15 s on 4 vCPUs (AMD EPYC).", "r²SCAN single point, 5 runs (14 atoms): from 11 s (96 k-points, light settings) to 27 s (96 k-points, spin-polarised, light settings) on 4 vCPUs (AMD EPYC), summing to 1.7 min.", "r²SCAN single point, 6 runs (14 atoms): from 12 s to 20 s (both of those: 96 k-points, spin-polarised, light settings) on 16 vCPUs, summing to 99 s.", "r²SCAN relaxation (14 atoms, 108 k-points, spin-polarised, 4 steps): 30 s on 16 vCPUs (AMD EPYC).", "r²SCAN single point with band energies (14 atoms, 5×5×5 k-mesh, bands at 134 k-points): 17 s on 16 vCPUs (AMD EPYC).", "Together these used 47 vCPU-minutes."]}}